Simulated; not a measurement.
{"formula": "Hf5CN4", "space_group": "I4/m", "property": "relaxed structure and formation energy", "method": {"name": "r²SCAN", "program": "dft", "known_error": "On compounds other than oxides and halides in our tests, it missed measured formation enthalpies by 0.06 eV per atom and volumes by 1.6% on average. Its competing phases and elements may have used any of our builds. Put on one zero, their energies agreed within 0.13 meV per atom in nine of ten, but about one magnetic run in fifty ended in another state."}, "notes": ["A learned potential took the relaxation's first steps, and DFT finished it. No distortion of lower symmetry was looked for, except any that an order of spins or orbitals brings, so the crystal may be unstable against one.", "The values with spin–orbit coupling rest on a further run, with no atom moved. All the others leave it out.", "The hull is built from a list of measured and predicted phases of these elements, in the same method. Most of those were relaxed by a learned potential and then loosely by DFT, which in a few left the potential's cell as it was.", "In our tests the cohesive energies of 22 transition metals missed by 0.4 eV per atom on average, and a compound carries its elements' errors in proportion.", "The states at the Fermi level are averaged over about 0.1 eV.", "A label such as Hf1 counts that element's sites, in the structure's order.", "The formation energy is relative to hcp Hf, graphite and N₂ molecules.", "Our list of phases has no other structure of this formula, so none was compared."], "values": {"formation_energy_eV_per_atom": -1.767, "energy_above_hull_meV_per_atom": 11, "cohesive_energy_eV_per_atom": 7.62, "band_gap_eV": 0.0, "states_at_fermi_level_per_eV_per_atom": 0.28, "unenhanced_sommerfeld_coefficient_mJ_per_K2_per_mol_of_atoms": 0.66, "density_g_per_cm3": 13.55, "volume_Å3_per_atom": 11.77, "magnetic_order": "none", "formation_energy_with_spin_orbit_eV_per_atom": -1.762, "band_gap_with_spin_orbit_eV": 0.0, "states_at_fermi_level_with_spin_orbit_per_eV_per_atom": 0.28, "dimensions_of_bonding": 3, "is_polar": false, "nearest_neighbours_Å": {"Hf–C": 2.25, "Hf–N": 2.26}, "neighbours": {"Hf1": "2 C at 2.27 Å, 4 N at 2.28 Å and 12 Hf (8 at 3.20 and 4 at 3.25 Å) [HfC₂N₄ octahedron]", "Hf2": "1 C at 2.25 Å, 5 N at 2.26 to 2.31 Å and 12 Hf at 3.18 to 3.25 Å [HfCN₅ octahedron]", "C": "6 Hf (4 at 2.25 and 2 at 2.27 Å)", "N": "6 Hf at 2.26 to 2.31 Å"}, "lowest_mixture_of_other_formulas": [{"formula": "HfN", "space_group": "P6_3/mmc", "share_of_atoms": 0.6, "formation_energy_eV_per_atom": -1.918, "structure_is_from": "OQMD"}, {"formula": "Hf2CN", "space_group": "I4_1/amd", "share_of_atoms": 0.4, "formation_energy_eV_per_atom": -1.568, "structure_is_from": "our own calculations"}], "energy_above_that_mixture_meV_per_atom": 11}, "structure": {"cell": {"a": 7.196, "c": 4.548}, "sites": [["Hf", "2a", 0, 0, 0], ["Hf", "8h", 0.2035, 0.4028, 0], ["C", "2b", 0, 0, 0.5], ["N", "8h", 0.1003, 0.6994, 0]], "relaxed_in": "r²SCAN", "before_relaxation": {"source": "a calculated one from the Alexandria database", "space_group": "I4/m", "cell": {"a": 7.216, "c": 4.557}, "sites": [["Hf", "2a", 0, 0, 0], ["Hf", "8h", 0.2028, 0.4021, 0], ["C", "2b", 0, 0, 0.5], ["N", "8h", 0.1003, 0.6992, 0]]}}, "notes_on_the_results": {"notes": ["Through its 2 C and 4 N, Hf1 shares edges with 12 Hf, and corners with 6 Hf (Hf–N/C–Hf 179 to 180°). Through its 1 C and 5 N, Hf2 shares edges with 12 Hf, and corners with 6 Hf (Hf–C/N–Hf 178 to 180°).", "The HfN in the mixture lies 39 meV per atom below a measured form, which is in space group Fm-3m (COD 1539063).", "The relaxed crystal is itself among the listed phases, one from Alexandria.", "No lower state came from starting with parallel spins."]}, "run_times": {"relaxation_and_ground_state": ["The learned potential PET-MAD, first guess at the structure, which DFT may not use (10 atoms): 16 s on 4 vCPUs (AMD EPYC).", "r²SCAN single point, 5 runs (10 atoms): from 11 s (256 k-points, light settings) to 26 s (768 k-points) on 4 vCPUs (AMD EPYC), summing to 82 s.", "r²SCAN relaxation, 2 runs (10 atoms): 8 s (320 k-points, 5 steps) and 14 s (768 k-points, 4 steps) on 16 vCPUs (AMD EPYC).", "r²SCAN single point with band energies (10 atoms, 360 k-points, bands at 282 k-points): 20 s on 16 vCPUs (AMD EPYC).", "r²SCAN single point with density of states (10 atoms, 192 k-points, 1,536-point k-mesh for the density of states): 8 s on 16 vCPUs (AMD EPYC).", "r²SCAN+SOC single point with density of states (10 atoms, 192 k-points, 1,536-point k-mesh for the density of states): 41 s on 16 vCPUs (AMD EPYC).", "Together these used 31 vCPU-minutes."]}}